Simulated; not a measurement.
{"material": "amorphous B₀.₆Si₀.₄O₁.₇ on GaN", "family": "amorphous insulators on GaN and silicon carbide", "design": {"channel": "GaN", "host": "B", "guest": "Si", "share": 0.4, "nitrogen": 0}, "what": "one periodic stack of amorphous B₀.₆Si₀.₄O₁.₇ and GaN(0001), with two interfaces", "formula": "Ga120B30H18N120O94Si20", "method": "Quenched from the melt with the learned potential PET-MAD, and partly relaxed in r²SCAN with the channel's inner planes held. The barriers use this stack's line-up, HSE06 edges for the channel, and dielectric-dependent PBE0 edges for the vibrating glass. The channel is two mirrored halves, whose backs are capped with hydrogen and face each other across a gap.", "check_against_measurements": {"summary": "Barriers for holes were compared with 18 photoemission values from three groups, mostly of simple oxides on GaN. A change of insulator within one group's values was 0.63 eV off, against 1.03 eV for predicting no change, but among the metal oxides alone it was hardly better than predicting no change. Barriers for electrons failed the same check (1.6 eV off, no better than no change), and oxynitrides, the interface's own dipole and the other properties are unchecked.", "properties": {"barrier for holes": {"bar": "missed, with an error in a change of 0.63 eV, where 0.5 was allowed and predicting no change gives 1.03", "least_change_taken_as_resolved": "0.65 eV"}}, "failed": {"barrier for electrons": "an error in a change of 1.63 eV, against a bar of 0.50 and 1.60 for predicting no change"}}, "known_limit": "Against 12 measured cases on GaN and SiC, ten of this method's conduction edges were within about 0.8 eV, as often high as low. MgO's was about 3 eV too low, and that of an oxide of Al and Ti 1.5 eV too high. So a change in the barrier for electrons between insulators was no better than predicting none.", "caveats": ["By our own rule, a cell is partly crystallised if its cations' strongest Bragg peak is over half a perfect crystal's. Glassy ones have 0.15 to 0.4 of it, and some lie between.", "The hybrid's gaps of these glasses can miss those of real films by about 2 eV either way. Silica's is 9.9 eV against a measured 8.9 (Afanas'ev and Stesmans, 2000), and MgO's barriers on GaN are 2.3 eV for holes and 0.1 for electrons, against a measured 1.2 and 2.8 (Supardan and colleagues, 2019)."], "quench_ps": 13.8, "partly_crystallised": false, "strongest_bragg_peak_of_the_cations": 0.212, "barriers_ev": {"electrons": 4.098, "holes": 3.238}, "r2scan_gap_at_one_k_point_ev": 2.426, "largest_force_left_ev_angstrom": 0.097, "structure_from_learned_potential": {"lattice_angstrom": [[9.567, 5.524, 0.0], [-9.567, 5.524, 0.0], [0.0, 0.0, 48.482]], "sites_fractional": [["Ga", 0.9944, 0.4927, 0.5778], ["Ga", 0.1546, 0.8394, 0.5787], ["Ga", 0.9837, 0.9771, 0.5816], ["Ga", 0.1591, 0.3282, 0.5797], ["Ga", 0.3192, 0.6549, 0.5768], ["Ga", 0.3235, 0.1627, 0.5794], ["Ga", 0.496, 0.499, 0.576], ["Ga", 0.6729, 0.8262, 0.5784], ["Ga", 0.4852, 0.9807, 0.5811], ["Ga", 0.651, 0.3195, 0.579], ["Ga", 0.824, 0.654, 0.5763], ["Ga", 0.8315, 0.1667, 0.5777], ["N", 0.1562, 0.6685, 0.566], ["N", 0.3285, 0.9972, 0.5665], ["N", 0.1533, 0.1567, 0.5675], ["N", 0.3261, 0.4934, 0.5645], ["N", 0.4974, 0.8222, 0.5667], ["N", 0.4933, 0.3284, 0.5653], ["N", 0.6622, 0.66, 0.5629], ["N", 0.8308, 0.0019, 0.5653], ["N", 0.6524, 0.1535, 0.5674], ["N", 0.822, 0.4827, 0.5662], ["N", 0.9875, 0.8215, 0.5633], ["N", 0.9969, 0.3308, 0.5639], ["Ga", 0.1647, 0.6675, 0.5252], ["Ga", 0.3333, 1.0, 0.5258], ["Ga", 0.1639, 0.1651, 0.5265], ["Ga", 0.3321, 0.4988, 0.5247], ["Ga", 0.5008, 0.8324, 0.5258], ["Ga", 0.4994, 0.3325, 0.525], ["Ga", 0.6664, 0.6667, 0.524], ["Ga", 0.8341, 0.0005, 0.5254], ["Ga", 0.6645, 0.1645, 0.526], ["Ga", 0.8319, 0.4975, 0.5252], ["Ga", 0.9989, 0.8331, 0.5243], ["Ga", 0.0002, 0.3328, 0.5246], ["N", 0.0, 0.5, 0.512], ["N", 0.1667, 0.8333, 0.512], ["N", 0.0, 0.0, 0.512], ["N", 0.1667, 0.3333, 0.512], ["N", 0.3333, 0.6667, 0.512], ["N", 0.3333, 0.1667, 0.512], ["N", 0.5, 0.5, 0.512], ["N", 0.6667, 0.8333, 0.512], ["N", 0.5, 0.0, 0.512], ["N", 0.6667, 0.3333, 0.512], ["N", 0.8333, 0.6667, 0.512], ["N", 0.8333, 0.1667, 0.512], ["Ga", 0.0, 0.5, 0.4716], ["Ga", 0.1667, 0.8333, 0.4716], ["Ga", 0.0, 0.0, 0.4716], ["Ga", 0.1667, 0.3333, 0.4716], ["Ga", 0.3333, 0.6667, 0.4716], ["Ga", 0.3333, 0.1667, 0.4716], ["Ga", 0.5, 0.5, 0.4716], ["Ga", 0.6667, 0.8333, 0.4716], ["Ga", 0.5, 0.0, 0.4716], ["Ga", 0.6667, 0.3333, 0.4716], ["Ga", 0.8333, 0.6667, 0.4716], ["Ga", 0.8333, 0.1667, 0.4716], ["N", 0.1667, 0.6667, 0.4584], ["N", 0.3333, 1.0, 0.4584], ["N", 0.1667, 0.1667, 0.4584], ["N", 0.3333, 0.5, 0.4584], ["N", 0.5, 0.8333, 0.4584], ["N", 0.5, 0.3333, 0.4584], ["N", 0.6667, 0.6667, 0.4584], ["N", 0.8333, 1.0, 0.4584], ["N", 0.6667, 0.1667, 0.4584], ["N", 0.8333, 0.5, 0.4584], ["N", 0.0, 0.8333, 0.4584], ["N", 1.0, 0.3333, 0.4584], ["Ga", 0.1667, 0.6667, 0.418], ["Ga", 0.3333, 1.0, 0.418], ["Ga", 0.1667, 0.1667, 0.418], ["Ga", 0.3333, 0.5, 0.418], ["Ga", 0.5, 0.8333, 0.418], ["Ga", 0.5, 0.3333, 0.418], ["Ga", 0.6667, 0.6667, 0.418], ["Ga", 0.8333, 1.0, 0.418], ["Ga", 0.6667, 0.1667, 0.418], ["Ga", 0.8333, 0.5, 0.418], ["Ga", 0.0, 0.8333, 0.418], ["Ga", 1.0, 0.3333, 0.418], ["N", 0.0, 0.5, 0.4048], ["N", 0.1667, 0.8333, 0.4048], ["N", 0.0, 0.0, 0.4048], ["N", 0.1667, 0.3333, 0.4048], ["N", 0.3333, 0.6667, 0.4048], ["N", 0.3333, 0.1667, 0.4048], ["N", 0.5, 0.5, 0.4048], ["N", 0.6667, 0.8333, 0.4048], ["N", 0.5, 0.0, 0.4048], ["N", 0.6667, 0.3333, 0.4048], ["N", 0.8333, 0.6667, 0.4048], ["N", 0.8333, 0.1667, 0.4048], ["Ga", 0.0, 0.5, 0.3644], ["Ga", 0.1667, 0.8333, 0.3644], ["Ga", 0.0, 0.0, 0.3644], ["Ga", 0.1667, 0.3333, 0.3644], ["Ga", 0.3333, 0.6667, 0.3644], ["Ga", 0.3333, 0.1667, 0.3644], ["Ga", 0.5, 0.5, 0.3644], ["Ga", 0.6667, 0.8333, 0.3644], ["Ga", 0.5, 0.0, 0.3644], ["Ga", 0.6667, 0.3333, 0.3644], ["Ga", 0.8333, 0.6667, 0.3644], ["Ga", 0.8333, 0.1667, 0.3644], ["N", 0.1667, 0.6667, 0.3512], ["N", 0.3333, 1.0, 0.3512], ["N", 0.1667, 0.1667, 0.3512], ["N", 0.3333, 0.5, 0.3512], ["N", 0.5, 0.8333, 0.3512], ["N", 0.5, 0.3333, 0.3512], ["N", 0.6667, 0.6667, 0.3512], ["N", 0.8333, 1.0, 0.3512], ["N", 0.6667, 0.1667, 0.3512], ["N", 0.8333, 0.5, 0.3512], ["N", 0.0, 0.8333, 0.3512], ["N", 1.0, 0.3333, 0.3512], ["H", 0.3333, 1.0, 0.3302], ["H", 0.1667, 0.1667, 0.3302], ["H", 0.3333, 0.5, 0.3302], ["H", 0.5, 0.8333, 0.3302], ["H", 0.6667, 0.6667, 0.3302], ["H", 0.6667, 0.1667, 0.3302], ["H", 0.8333, 0.5, 0.3302], ["H", 0.0, 0.8333, 0.3302], ["H", 1.0, 0.3333, 0.3302], ["Ga", 0.0057, 0.501, 0.0015], ["Ga", 0.162, 0.8374, 0.0003], ["Ga", 0.0054, 0.0079, 0.999], ["Ga", 0.1659, 0.3353, 0.999], ["Ga", 0.3356, 0.6726, 0.0023], ["Ga", 0.3316, 0.1718, 0.9995], ["Ga", 0.5012, 0.4994, 0.0035], ["Ga", 0.6646, 0.8242, 0.9976], ["Ga", 0.5021, 0.0013, 0.0], ["Ga", 0.6721, 0.3454, 0.9987], ["Ga", 0.8409, 0.6695, 0.0039], ["Ga", 0.8396, 0.1645, 0.9978], ["N", 0.1703, 0.6749, 0.0144], ["N", 0.333, 0.003, 0.0114], ["N", 0.1678, 0.1727, 0.0143], ["N", 0.3333, 0.5051, 0.0138], ["N", 0.5053, 0.8353, 0.0132], ["N", 0.5038, 0.3341, 0.0147], ["N", 0.6697, 0.6649, 0.0138], ["N", 0.8295, 0.9921, 0.0118], ["N", 0.6721, 0.172, 0.0101], ["N", 0.8417, 0.5023, 0.0146], ["N", 0.0025, 0.8395, 0.0145], ["N", 0.0004, 0.3321, 0.0131], ["Ga", 0.1668, 0.6679, 0.0542], ["Ga", 0.333, 0.0008, 0.0529], ["Ga", 0.1669, 0.1675, 0.0535], ["Ga", 0.3321, 0.4998, 0.0539], ["Ga", 0.5015, 0.8336, 0.0535], ["Ga", 0.5007, 0.3328, 0.054], ["Ga", 0.6669, 0.6672, 0.054], ["Ga", 0.8329, 0.9984, 0.0525], ["Ga", 0.6687, 0.1684, 0.0522], ["Ga", 0.8342, 0.4994, 0.0542], ["Ga", 0.0012, 0.8352, 0.0542], ["Ga", 0.0003, 0.3325, 0.0533], ["N", 0.0, 0.5, 0.0668], ["N", 0.1667, 0.8333, 0.0668], ["N", 0.0, 0.0, 0.0668], ["N", 0.1667, 0.3333, 0.0668], ["N", 0.3333, 0.6667, 0.0668], ["N", 0.3333, 0.1667, 0.0668], ["N", 0.5, 0.5, 0.0668], ["N", 0.6667, 0.8333, 0.0668], ["N", 0.5, 0.0, 0.0668], ["N", 0.6667, 0.3333, 0.0668], ["N", 0.8333, 0.6667, 0.0668], ["N", 0.8333, 0.1667, 0.0668], ["Ga", 0.0, 0.5, 0.1071], ["Ga", 0.1667, 0.8333, 0.1071], ["Ga", 0.0, 0.0, 0.1071], ["Ga", 0.1667, 0.3333, 0.1071], ["Ga", 0.3333, 0.6667, 0.1071], ["Ga", 0.3333, 0.1667, 0.1071], ["Ga", 0.5, 0.5, 0.1071], ["Ga", 0.6667, 0.8333, 0.1071], ["Ga", 0.5, 0.0, 0.1071], ["Ga", 0.6667, 0.3333, 0.1071], ["Ga", 0.8333, 0.6667, 0.1071], ["Ga", 0.8333, 0.1667, 0.1071], ["N", 0.1667, 0.6667, 0.1203], ["N", 0.3333, 1.0, 0.1203], ["N", 0.1667, 0.1667, 0.1203], ["N", 0.3333, 0.5, 0.1203], ["N", 0.5, 0.8333, 0.1203], ["N", 0.5, 0.3333, 0.1203], ["N", 0.6667, 0.6667, 0.1203], ["N", 0.8333, 1.0, 0.1203], ["N", 0.6667, 0.1667, 0.1203], ["N", 0.8333, 0.5, 0.1203], ["N", 0.0, 0.8333, 0.1203], ["N", 1.0, 0.3333, 0.1203], ["Ga", 0.1667, 0.6667, 0.1607], ["Ga", 0.3333, 1.0, 0.1607], ["Ga", 0.1667, 0.1667, 0.1607], ["Ga", 0.3333, 0.5, 0.1607], ["Ga", 0.5, 0.8333, 0.1607], ["Ga", 0.5, 0.3333, 0.1607], ["Ga", 0.6667, 0.6667, 0.1607], ["Ga", 0.8333, 1.0, 0.1607], ["Ga", 0.6667, 0.1667, 0.1607], ["Ga", 0.8333, 0.5, 0.1607], ["Ga", 0.0, 0.8333, 0.1607], ["Ga", 1.0, 0.3333, 0.1607], ["N", 0.0, 0.5, 0.1739], ["N", 0.1667, 0.8333, 0.1739], ["N", 0.0, 0.0, 0.1739], ["N", 0.1667, 0.3333, 0.1739], ["N", 0.3333, 0.6667, 0.1739], ["N", 0.3333, 0.1667, 0.1739], ["N", 0.5, 0.5, 0.1739], ["N", 0.6667, 0.8333, 0.1739], ["N", 0.5, 0.0, 0.1739], ["N", 0.6667, 0.3333, 0.1739], ["N", 0.8333, 0.6667, 0.1739], ["N", 0.8333, 0.1667, 0.1739], ["Ga", 0.0, 0.5, 0.2143], ["Ga", 0.1667, 0.8333, 0.2143], ["Ga", 0.0, 0.0, 0.2143], ["Ga", 0.1667, 0.3333, 0.2143], ["Ga", 0.3333, 0.6667, 0.2143], ["Ga", 0.3333, 0.1667, 0.2143], ["Ga", 0.5, 0.5, 0.2143], ["Ga", 0.6667, 0.8333, 0.2143], ["Ga", 0.5, 0.0, 0.2143], ["Ga", 0.6667, 0.3333, 0.2143], ["Ga", 0.8333, 0.6667, 0.2143], ["Ga", 0.8333, 0.1667, 0.2143], ["N", 0.1667, 0.6667, 0.2275], ["N", 0.3333, 1.0, 0.2275], ["N", 0.1667, 0.1667, 0.2275], ["N", 0.3333, 0.5, 0.2275], ["N", 0.5, 0.8333, 0.2275], ["N", 0.5, 0.3333, 0.2275], ["N", 0.6667, 0.6667, 0.2275], ["N", 0.8333, 1.0, 0.2275], ["N", 0.6667, 0.1667, 0.2275], ["N", 0.8333, 0.5, 0.2275], ["N", 0.0, 0.8333, 0.2275], ["N", 1.0, 0.3333, 0.2275], ["H", 0.3333, 1.0, 0.2485], ["H", 0.1667, 0.1667, 0.2485], ["H", 0.3333, 0.5, 0.2485], ["H", 0.5, 0.8333, 0.2485], ["H", 0.6667, 0.6667, 0.2485], ["H", 0.6667, 0.1667, 0.2485], ["H", 0.8333, 0.5, 0.2485], ["H", 0.0, 0.8333, 0.2485], ["H", 1.0, 0.3333, 0.2485], ["O", 0.7985, 0.5833, 0.7788], ["B", 0.222, 0.9547, 0.7769], ["B", 0.5147, 0.9874, 0.9088], ["O", 0.0962, 0.0048, 0.9676], ["B", 0.9481, 0.1517, 0.9381], ["B", 0.1638, 0.6578, 0.9606], ["B", 0.4278, 0.5077, 0.7611], ["O", 0.1407, 0.9139, 0.6584], ["O", 0.3004, 0.5138, 0.8727], ["O", 0.4263, 0.5271, 0.6549], ["O", 0.3123, 0.7205, 0.9614], ["O", 0.4657, 0.078, 0.9046], ["Si", 0.1437, 0.7368, 0.7219], ["O", 0.5679, 0.0869, 0.8146], ["O", 0.8053, 0.846, 0.6065], ["O", 0.2965, 0.5533, 0.7012], ["B", 0.1413, 0.4726, 0.627], ["O", 0.4636, 0.3298, 0.6564], ["Si", 0.0433, 0.8155, 0.8944], ["O", 0.3706, 0.3002, 0.8378], ["O", 0.8048, 0.1532, 0.7459], ["Si", 0.5711, 0.6227, 0.9429], ["B", 0.6899, 0.0952, 0.8053], ["Si", 0.6444, 0.8983, 0.6938], ["O", 0.8801, 0.4788, 0.8428], ["O", 0.0825, 0.5231, 0.966], ["B", 0.8777, 0.3288, 0.6262], ["B", 0.5267, 0.0725, 0.6861], ["B", 0.8076, 0.7443, 0.624], ["Si", 0.8803, 0.2775, 0.7681], ["O", 0.1247, 0.5045, 0.8422], ["O", 0.4231, 0.9081, 0.6169], ["O", 0.5457, 0.7397, 0.8692], ["O", 0.7911, 0.229, 0.8677], ["O", 0.985, 0.6509, 0.8878], ["O", 0.1306, 0.1347, 0.8495], ["B", 0.2281, 0.8473, 0.8215], ["O", 0.5187, 0.4975, 0.7785], ["O", 0.5299, 0.492, 0.8738], ["O", 0.0317, 0.676, 0.7471], ["O", 0.9954, 0.8164, 0.9261], ["O", 0.6445, 0.0161, 0.9016], ["B", 0.2717, 0.1985, 0.855], ["Si", 0.8862, 0.9185, 0.6643], ["O", 0.4833, 0.6001, 0.7398], ["O", 0.4495, 0.0733, 0.7081], ["O", 0.8299, 0.6447, 0.6137], ["O", 0.2326, 0.073, 0.9273], ["O", 0.3227, 0.7407, 0.6629], ["Si", 0.381, 0.7625, 0.6319], ["O", 0.5337, 0.926, 0.849], ["O", 0.5661, 0.7312, 0.6921], ["Si", 0.8087, 0.9186, 0.8012], ["Si", 0.4069, 0.981, 0.7368], ["B", 0.0864, 0.8978, 0.6851], ["O", 0.5284, 0.5263, 0.6129], ["O", 0.9961, 0.4543, 0.6164], ["O", 0.7991, 0.3394, 0.6469], ["O", 0.8634, 0.6784, 0.9661], ["O", 0.7961, 0.223, 0.7971], ["Si", 0.5346, 0.4059, 0.8469], ["B", 0.458, 0.2747, 0.6311], ["O", 0.4687, 0.4542, 0.6964], ["B", 0.2579, 0.5688, 0.8519], ["O", 0.5773, 0.1772, 0.6669], ["Si", 0.7704, 0.3627, 0.8641], ["O", 0.4884, 0.9693, 0.9631], ["O", 0.1353, 0.4791, 0.6559], ["O", 0.3223, 0.1669, 0.8778], ["O", 0.3409, 0.9504, 0.8356], ["B", 0.1616, 0.317, 0.7679], ["O", 0.6819, 0.5779, 0.9329], ["O", 0.5531, 0.9654, 0.6829], ["O", 0.9234, 0.0149, 0.778], ["O", 0.106, 0.9661, 0.7809], ["O", 0.4241, 0.8558, 0.9206], ["O", 0.9739, 0.9134, 0.6906], ["O", 0.7147, 0.754, 0.7943], ["Si", 0.9731, 0.0078, 0.8576], ["O", 0.9179, 0.1498, 0.9653], ["O", 0.5066, 0.7245, 0.626], ["O", 0.4643, 0.4946, 0.9644], ["O", 0.317, 0.0259, 0.7565], ["O", 0.8336, 0.2035, 0.6146], ["O", 0.1687, 0.375, 0.6156], ["O", 0.9005, 0.5708, 0.9331], ["B", 0.4128, 0.8537, 0.9484], ["O", 0.0077, 0.0149, 0.6416], ["B", 0.9759, 0.7177, 0.9461], ["O", 0.5872, 0.2774, 0.6228], ["O", 0.6326, 0.52, 0.824], ["O", 0.0153, 0.56, 0.7963], ["B", 0.0943, 0.9592, 0.6365], ["O", 0.2865, 0.4373, 0.7652], ["O", 0.782, 0.9703, 0.6742], ["O", 0.2521, 0.6285, 0.6146], ["O", 0.2103, 0.8956, 0.8906], ["O", 0.3518, 0.6969, 0.8407], ["O", 0.0362, 0.1051, 0.929], ["O", 0.8933, 0.9373, 0.8293], ["B", 0.4871, 0.5905, 0.6307], ["Si", 0.4534, 0.5868, 0.7072], ["Si", 0.9274, 0.561, 0.7697], ["O", 0.2187, 0.3432, 0.9628], ["O", 0.0436, 0.3257, 0.7711], ["Si", 0.8012, 0.1257, 0.8905], ["O", 0.624, 0.7632, 0.961], ["O", 0.1087, 0.6191, 0.6986], ["O", 0.8658, 0.4068, 0.7564], ["O", 0.681, 0.9357, 0.7258], ["Si", 0.3091, 0.0558, 0.9008], ["O", 0.6136, 0.32, 0.8548], ["O", 0.2329, 0.8594, 0.7933], ["B", 0.4505, 0.4318, 0.6687], ["O", 0.9794, 0.8863, 0.8749], ["O", 0.1419, 0.8652, 0.7065], ["O", 0.1151, 0.7537, 0.96], ["O", 0.4746, 0.607, 0.9165], ["Si", 0.4634, 0.5854, 0.8834], ["O", 0.8895, 0.1976, 0.9183], ["O", 0.556, 0.0218, 0.7512], ["B", 0.4781, 0.7875, 0.8531], ["B", 0.7616, 0.5403, 0.9501], ["B", 0.0625, 0.0591, 0.7749], ["B", 0.3445, 0.3525, 0.9619], ["Si", 0.2142, 0.5949, 0.6792], ["O", 0.3074, 0.8122, 0.7321], ["O", 0.699, 0.4172, 0.9641], ["O", 0.3759, 0.2513, 0.9651], ["Si", 0.6691, 0.5897, 0.7935], ["O", 0.6999, 0.9768, 0.8038], ["O", 0.1588, 0.1916, 0.7671], ["O", 0.7995, 0.7602, 0.6518], ["Si", 0.0336, 0.5715, 0.8294], ["O", 0.3438, 0.2073, 0.616], ["O", 0.8775, 0.055, 0.8742], ["O", 0.1119, 0.9371, 0.6092], ["B", 0.6801, 0.0376, 0.7414], ["B", 0.4785, 0.988, 0.8325], ["B", 0.8928, 0.5478, 0.9047], ["O", 0.793, 0.4247, 0.8954], ["B", 0.1183, 0.0597, 0.9416], ["B", 0.6577, 0.2612, 0.6465], ["O", 0.119, 0.7402, 0.8354]]}, "structure_after_r2scan": {"lattice_angstrom": [[9.567, 5.524, 0.0], [-9.567, 5.524, 0.0], [0.0, 0.0, 48.482]], "sites_fractional": [["Ga", 0.9982, 0.4959, 0.5778], ["Ga", 0.1583, 0.8408, 0.5788], ["Ga", 0.9856, 0.9796, 0.5813], ["Ga", 0.1623, 0.3312, 0.58], ["Ga", 0.3232, 0.6579, 0.5766], ["Ga", 0.326, 0.1632, 0.5795], ["Ga", 0.4984, 0.5002, 0.5756], ["Ga", 0.6754, 0.8286, 0.5791], ["Ga", 0.4896, 0.9839, 0.5805], ["Ga", 0.6532, 0.3223, 0.5793], ["Ga", 0.8267, 0.6562, 0.5766], ["Ga", 0.8336, 0.1701, 0.5778], ["N", 0.1594, 0.6702, 0.5659], ["N", 0.3318, 0.9985, 0.5662], ["N", 0.1555, 0.1585, 0.5678], ["N", 0.3285, 0.4955, 0.5644], ["N", 0.5, 0.8241, 0.5663], ["N", 0.495, 0.3293, 0.5651], ["N", 0.6653, 0.6632, 0.5632], ["N", 0.8317, 0.0043, 0.5654], ["N", 0.6553, 0.1568, 0.5673], ["N", 0.8249, 0.4853, 0.5664], ["N", 0.9904, 0.824, 0.5634], ["N", 0.0001, 0.3334, 0.564], ["Ga", 0.1651, 0.6679, 0.5252], ["Ga", 0.3336, 0.0001, 0.5257], ["Ga", 0.1642, 0.1654, 0.5266], ["Ga", 0.3322, 0.4989, 0.5247], ["Ga", 0.5012, 0.8327, 0.5257], ["Ga", 0.4996, 0.3325, 0.525], ["Ga", 0.667, 0.6673, 0.5242], ["Ga", 0.8339, 0.0009, 0.5255], ["Ga", 0.6648, 0.165, 0.526], ["Ga", 0.8321, 0.4977, 0.5254], ["Ga", 0.9992, 0.8331, 0.5244], ["Ga", 0.0006, 0.3331, 0.5247], ["N", 0.0, 0.5, 0.512], ["N", 0.1667, 0.8333, 0.512], ["N", 0.0, 0.0, 0.512], ["N", 0.1667, 0.3333, 0.512], ["N", 0.3333, 0.6667, 0.512], ["N", 0.3333, 0.1667, 0.512], ["N", 0.5, 0.5, 0.512], ["N", 0.6667, 0.8333, 0.512], ["N", 0.5, 0.0, 0.512], ["N", 0.6667, 0.3333, 0.512], ["N", 0.8333, 0.6667, 0.512], ["N", 0.8333, 0.1667, 0.512], ["Ga", 0.0, 0.5, 0.4716], ["Ga", 0.1667, 0.8333, 0.4716], ["Ga", 0.0, 0.0, 0.4716], ["Ga", 0.1667, 0.3333, 0.4716], ["Ga", 0.3333, 0.6667, 0.4716], ["Ga", 0.3333, 0.1667, 0.4716], ["Ga", 0.5, 0.5, 0.4716], ["Ga", 0.6667, 0.8333, 0.4716], ["Ga", 0.5, 0.0, 0.4716], ["Ga", 0.6667, 0.3333, 0.4716], ["Ga", 0.8333, 0.6667, 0.4716], ["Ga", 0.8333, 0.1667, 0.4716], ["N", 0.1667, 0.6667, 0.4584], ["N", 0.3333, 1.0, 0.4584], ["N", 0.1667, 0.1667, 0.4584], ["N", 0.3333, 0.5, 0.4584], ["N", 0.5, 0.8333, 0.4584], ["N", 0.5, 0.3333, 0.4584], ["N", 0.6667, 0.6667, 0.4584], ["N", 0.8333, 1.0, 0.4584], ["N", 0.6667, 0.1667, 0.4584], ["N", 0.8333, 0.5, 0.4584], ["N", 0.0, 0.8333, 0.4584], ["N", 1.0, 0.3333, 0.4584], ["Ga", 0.1667, 0.6667, 0.418], ["Ga", 0.3333, 1.0, 0.418], ["Ga", 0.1667, 0.1667, 0.418], ["Ga", 0.3333, 0.5, 0.418], ["Ga", 0.5, 0.8333, 0.418], ["Ga", 0.5, 0.3333, 0.418], ["Ga", 0.6667, 0.6667, 0.418], ["Ga", 0.8333, 1.0, 0.418], ["Ga", 0.6667, 0.1667, 0.418], ["Ga", 0.8333, 0.5, 0.418], ["Ga", 0.0, 0.8333, 0.418], ["Ga", 1.0, 0.3333, 0.418], ["N", 0.0, 0.5, 0.4048], ["N", 0.1667, 0.8333, 0.4048], ["N", 0.0, 0.0, 0.4048], ["N", 0.1667, 0.3333, 0.4048], ["N", 0.3333, 0.6667, 0.4048], ["N", 0.3333, 0.1667, 0.4048], ["N", 0.5, 0.5, 0.4048], ["N", 0.6667, 0.8333, 0.4048], ["N", 0.5, 0.0, 0.4048], ["N", 0.6667, 0.3333, 0.4048], ["N", 0.8333, 0.6667, 0.4048], ["N", 0.8333, 0.1667, 0.4048], ["Ga", 0.0, 0.5, 0.3644], ["Ga", 0.1667, 0.8333, 0.3644], ["Ga", 0.0, 0.0, 0.3644], ["Ga", 0.1667, 0.3333, 0.3644], ["Ga", 0.3333, 0.6667, 0.3644], ["Ga", 0.3333, 0.1667, 0.3644], ["Ga", 0.5, 0.5, 0.3644], ["Ga", 0.6667, 0.8333, 0.3644], ["Ga", 0.5, 0.0, 0.3644], ["Ga", 0.6667, 0.3333, 0.3644], ["Ga", 0.8333, 0.6667, 0.3644], ["Ga", 0.8333, 0.1667, 0.3644], ["N", 0.1667, 0.6667, 0.3512], ["N", 0.3333, 1.0, 0.3512], ["N", 0.1667, 0.1667, 0.3512], ["N", 0.3333, 0.5, 0.3512], ["N", 0.5, 0.8333, 0.3512], ["N", 0.5, 0.3333, 0.3512], ["N", 0.6667, 0.6667, 0.3512], ["N", 0.8333, 1.0, 0.3512], ["N", 0.6667, 0.1667, 0.3512], ["N", 0.8333, 0.5, 0.3512], ["N", 0.0, 0.8333, 0.3512], ["N", 1.0, 0.3333, 0.3512], ["H", 0.3333, 1.0, 0.3302], ["H", 0.1667, 0.1667, 0.3302], ["H", 0.3333, 0.5, 0.3302], ["H", 0.5, 0.8333, 0.3302], ["H", 0.6667, 0.6667, 0.3302], ["H", 0.6667, 0.1667, 0.3302], ["H", 0.8333, 0.5, 0.3302], ["H", 0.0, 0.8333, 0.3302], ["H", 1.0, 0.3333, 0.3302], ["Ga", 0.0086, 0.5038, 0.0012], ["Ga", 0.1651, 0.8404, 0.0002], ["Ga", 0.0091, 0.0099, 0.9989], ["Ga", 0.1685, 0.3379, 0.9991], ["Ga", 0.3386, 0.6748, 0.0021], ["Ga", 0.3337, 0.1743, 0.9994], ["Ga", 0.5039, 0.502, 0.0035], ["Ga", 0.6677, 0.8269, 0.9976], ["Ga", 0.5043, 0.0038, 0.0], ["Ga", 0.6752, 0.3478, 0.9984], ["Ga", 0.8434, 0.6717, 0.0037], ["Ga", 0.843, 0.1665, 0.9977], ["N", 0.1736, 0.6776, 0.0143], ["N", 0.3355, 0.0059, 0.0115], ["N", 0.1704, 0.1755, 0.0143], ["N", 0.3362, 0.5074, 0.0138], ["N", 0.5079, 0.8375, 0.0131], ["N", 0.5071, 0.3369, 0.0146], ["N", 0.6725, 0.6671, 0.0138], ["N", 0.8328, 0.9944, 0.0118], ["N", 0.6749, 0.1741, 0.01], ["N", 0.8446, 0.5048, 0.0146], ["N", 0.0053, 0.8417, 0.0145], ["N", 0.0031, 0.335, 0.013], ["Ga", 0.1672, 0.6682, 0.0541], ["Ga", 0.3333, 0.0011, 0.0529], ["Ga", 0.1671, 0.1679, 0.0536], ["Ga", 0.3324, 0.5001, 0.0539], ["Ga", 0.5017, 0.8339, 0.0534], ["Ga", 0.5011, 0.3331, 0.0539], ["Ga", 0.6674, 0.6675, 0.054], ["Ga", 0.8332, 0.9987, 0.0525], ["Ga", 0.6691, 0.1689, 0.0521], ["Ga", 0.8344, 0.4996, 0.0541], ["Ga", 0.0015, 0.8354, 0.0541], ["Ga", 0.0006, 0.333, 0.0532], ["N", 0.0, 0.5, 0.0668], ["N", 0.1667, 0.8333, 0.0668], ["N", 0.0, 0.0, 0.0668], ["N", 0.1667, 0.3333, 0.0668], ["N", 0.3333, 0.6667, 0.0668], ["N", 0.3333, 0.1667, 0.0668], ["N", 0.5, 0.5, 0.0668], ["N", 0.6667, 0.8333, 0.0668], ["N", 0.5, 0.0, 0.0668], ["N", 0.6667, 0.3333, 0.0668], ["N", 0.8333, 0.6667, 0.0668], ["N", 0.8333, 0.1667, 0.0668], ["Ga", 0.0, 0.5, 0.1071], ["Ga", 0.1667, 0.8333, 0.1071], ["Ga", 0.0, 0.0, 0.1071], ["Ga", 0.1667, 0.3333, 0.1071], ["Ga", 0.3333, 0.6667, 0.1071], ["Ga", 0.3333, 0.1667, 0.1071], ["Ga", 0.5, 0.5, 0.1071], ["Ga", 0.6667, 0.8333, 0.1071], ["Ga", 0.5, 0.0, 0.1071], ["Ga", 0.6667, 0.3333, 0.1071], ["Ga", 0.8333, 0.6667, 0.1071], ["Ga", 0.8333, 0.1667, 0.1071], ["N", 0.1667, 0.6667, 0.1203], ["N", 0.3333, 1.0, 0.1203], ["N", 0.1667, 0.1667, 0.1203], ["N", 0.3333, 0.5, 0.1203], ["N", 0.5, 0.8333, 0.1203], ["N", 0.5, 0.3333, 0.1203], ["N", 0.6667, 0.6667, 0.1203], ["N", 0.8333, 1.0, 0.1203], ["N", 0.6667, 0.1667, 0.1203], ["N", 0.8333, 0.5, 0.1203], ["N", 0.0, 0.8333, 0.1203], ["N", 1.0, 0.3333, 0.1203], ["Ga", 0.1667, 0.6667, 0.1607], ["Ga", 0.3333, 1.0, 0.1607], ["Ga", 0.1667, 0.1667, 0.1607], ["Ga", 0.3333, 0.5, 0.1607], ["Ga", 0.5, 0.8333, 0.1607], ["Ga", 0.5, 0.3333, 0.1607], ["Ga", 0.6667, 0.6667, 0.1607], ["Ga", 0.8333, 1.0, 0.1607], ["Ga", 0.6667, 0.1667, 0.1607], ["Ga", 0.8333, 0.5, 0.1607], ["Ga", 0.0, 0.8333, 0.1607], ["Ga", 1.0, 0.3333, 0.1607], ["N", 0.0, 0.5, 0.1739], ["N", 0.1667, 0.8333, 0.1739], ["N", 0.0, 0.0, 0.1739], ["N", 0.1667, 0.3333, 0.1739], ["N", 0.3333, 0.6667, 0.1739], ["N", 0.3333, 0.1667, 0.1739], ["N", 0.5, 0.5, 0.1739], ["N", 0.6667, 0.8333, 0.1739], ["N", 0.5, 0.0, 0.1739], ["N", 0.6667, 0.3333, 0.1739], ["N", 0.8333, 0.6667, 0.1739], ["N", 0.8333, 0.1667, 0.1739], ["Ga", 0.0, 0.5, 0.2143], ["Ga", 0.1667, 0.8333, 0.2143], ["Ga", 0.0, 0.0, 0.2143], ["Ga", 0.1667, 0.3333, 0.2143], ["Ga", 0.3333, 0.6667, 0.2143], ["Ga", 0.3333, 0.1667, 0.2143], ["Ga", 0.5, 0.5, 0.2143], ["Ga", 0.6667, 0.8333, 0.2143], ["Ga", 0.5, 0.0, 0.2143], ["Ga", 0.6667, 0.3333, 0.2143], ["Ga", 0.8333, 0.6667, 0.2143], ["Ga", 0.8333, 0.1667, 0.2143], ["N", 0.1667, 0.6667, 0.2275], ["N", 0.3333, 1.0, 0.2275], ["N", 0.1667, 0.1667, 0.2275], ["N", 0.3333, 0.5, 0.2275], ["N", 0.5, 0.8333, 0.2275], ["N", 0.5, 0.3333, 0.2275], ["N", 0.6667, 0.6667, 0.2275], ["N", 0.8333, 1.0, 0.2275], ["N", 0.6667, 0.1667, 0.2275], ["N", 0.8333, 0.5, 0.2275], ["N", 0.0, 0.8333, 0.2275], ["N", 1.0, 0.3333, 0.2275], ["H", 0.3333, 1.0, 0.2485], ["H", 0.1667, 0.1667, 0.2485], ["H", 0.3333, 0.5, 0.2485], ["H", 0.5, 0.8333, 0.2485], ["H", 0.6667, 0.6667, 0.2485], ["H", 0.6667, 0.1667, 0.2485], ["H", 0.8333, 0.5, 0.2485], ["H", 0.0, 0.8333, 0.2485], ["H", 1.0, 0.3333, 0.2485], ["O", 0.818, 0.5876, 0.7789], ["B", 0.2605, 0.9737, 0.7789], ["B", 0.5274, 0.9954, 0.909], ["O", 0.1047, 0.0113, 0.9679], ["B", 0.9556, 0.1575, 0.9384], ["B", 0.17, 0.6631, 0.9602], ["B", 0.4558, 0.5267, 0.759], ["O", 0.166, 0.9305, 0.6587], ["O", 0.3236, 0.5224, 0.8714], ["O", 0.4412, 0.5374, 0.6547], ["O", 0.3183, 0.7243, 0.9609], ["O", 0.4767, 0.0854, 0.9063], ["Si", 0.1672, 0.7532, 0.7221], ["O", 0.5991, 0.0988, 0.8137], ["O", 0.8161, 0.855, 0.6069], ["O", 0.3212, 0.5693, 0.7007], ["B", 0.1522, 0.4824, 0.6273], ["O", 0.4669, 0.3332, 0.6563], ["Si", 0.0552, 0.828, 0.8945], ["O", 0.3893, 0.3102, 0.8381], ["O", 0.8328, 0.1679, 0.745], ["Si", 0.579, 0.6277, 0.943], ["B", 0.72, 0.1099, 0.8031], ["Si", 0.6692, 0.9154, 0.6923], ["O", 0.909, 0.4948, 0.8429], ["O", 0.0877, 0.5292, 0.966], ["B", 0.8867, 0.3404, 0.6261], ["B", 0.5451, 0.0841, 0.6855], ["B", 0.8236, 0.7566, 0.6245], ["Si", 0.9109, 0.2928, 0.767], ["O", 0.1537, 0.5193, 0.8405], ["O", 0.4396, 0.9164, 0.6166], ["O", 0.5723, 0.7457, 0.8694], ["O", 0.8117, 0.2434, 0.8677], ["O", 0.9968, 0.6641, 0.8876], ["O", 0.149, 0.1496, 0.8506], ["B", 0.2661, 0.8618, 0.8227], ["O", 0.5431, 0.515, 0.7771], ["O", 0.5514, 0.4976, 0.8741], ["O", 0.0552, 0.6936, 0.7474], ["O", 0.0033, 0.8256, 0.926], ["O", 0.6564, 0.0268, 0.9005], ["B", 0.2901, 0.2107, 0.8556], ["Si", 0.9148, 0.9404, 0.6639], ["O", 0.5156, 0.6234, 0.7383], ["O", 0.4713, 0.0844, 0.708], ["O", 0.8338, 0.6498, 0.6141], ["O", 0.242, 0.0822, 0.9276], ["O", 0.344, 0.7513, 0.6625], ["Si", 0.3961, 0.7699, 0.6311], ["O", 0.5765, 0.9327, 0.8459], ["O", 0.5912, 0.7482, 0.6902], ["Si", 0.8376, 0.9337, 0.7996], ["Si", 0.4331, 0.9949, 0.7369], ["B", 0.1125, 0.9181, 0.6853], ["O", 0.5301, 0.5203, 0.6124], ["O", 0.0069, 0.4643, 0.6166], ["O", 0.8084, 0.3537, 0.6465], ["O", 0.8715, 0.6833, 0.966], ["O", 0.8269, 0.2399, 0.7961], ["Si", 0.5544, 0.4164, 0.8462], ["B", 0.4633, 0.2795, 0.6309], ["O", 0.4931, 0.4707, 0.6958], ["B", 0.2864, 0.5804, 0.8503], ["O", 0.5879, 0.1866, 0.666], ["Si", 0.7922, 0.3769, 0.863], ["O", 0.4907, 0.9729, 0.9631], ["O", 0.1494, 0.4914, 0.6562], ["O", 0.3411, 0.1787, 0.8784], ["O", 0.3792, 0.9576, 0.8378], ["B", 0.1926, 0.3317, 0.7669], ["O", 0.6892, 0.5822, 0.9331], ["O", 0.5763, 0.9806, 0.6816], ["O", 0.9599, 0.0246, 0.7773], ["O", 0.1499, 0.9907, 0.7856], ["O", 0.4394, 0.8619, 0.9205], ["O", 0.0042, 0.9413, 0.6905], ["O", 0.7462, 0.7683, 0.7935], ["Si", 0.9903, 0.0232, 0.8578], ["O", 0.9223, 0.1514, 0.9655], ["O", 0.5183, 0.7271, 0.6237], ["O", 0.4695, 0.5011, 0.9644], ["O", 0.3456, 0.0408, 0.7569], ["O", 0.8386, 0.2144, 0.6144], ["O", 0.1764, 0.3825, 0.6159], ["O", 0.9098, 0.5797, 0.9325], ["B", 0.4203, 0.8575, 0.948], ["O", 0.0342, 0.0315, 0.6405], ["B", 0.9841, 0.7252, 0.9457], ["O", 0.5952, 0.288, 0.6224], ["O", 0.647, 0.5348, 0.8235], ["O", 0.0411, 0.5769, 0.796], ["B", 0.1173, 0.9701, 0.6361], ["O", 0.3136, 0.4519, 0.761], ["O", 0.807, 0.9893, 0.6727], ["O", 0.2627, 0.6367, 0.6146], ["O", 0.2224, 0.9064, 0.8911], ["O", 0.385, 0.7066, 0.8391], ["O", 0.0443, 0.1115, 0.9293], ["O", 0.9123, 0.9578, 0.8291], ["B", 0.4962, 0.5925, 0.6297], ["Si", 0.4799, 0.6057, 0.706], ["Si", 0.952, 0.5744, 0.7694], ["O", 0.2234, 0.3495, 0.9629], ["O", 0.073, 0.3377, 0.7702], ["Si", 0.8153, 0.137, 0.8905], ["O", 0.6314, 0.7685, 0.961], ["O", 0.1318, 0.6343, 0.6991], ["O", 0.898, 0.4231, 0.7554], ["O", 0.7074, 0.9524, 0.7242], ["Si", 0.3221, 0.066, 0.9015], ["O", 0.6373, 0.3325, 0.8522], ["O", 0.2781, 0.8804, 0.7945], ["B", 0.4655, 0.4418, 0.6685], ["O", 0.9929, 0.8986, 0.8746], ["O", 0.163, 0.8802, 0.7067], ["O", 0.1228, 0.7603, 0.9596], ["O", 0.4853, 0.6109, 0.9162], ["Si", 0.484, 0.5911, 0.8832], ["O", 0.8994, 0.2067, 0.9188], ["O", 0.5838, 0.0365, 0.7505], ["B", 0.5119, 0.7946, 0.8516], ["B", 0.7706, 0.5459, 0.95], ["B", 0.1012, 0.0764, 0.7768], ["B", 0.3488, 0.3585, 0.9618], ["Si", 0.2347, 0.608, 0.6792], ["O", 0.3307, 0.8265, 0.7322], ["O", 0.7097, 0.4217, 0.9639], ["O", 0.3812, 0.2585, 0.9654], ["Si", 0.6918, 0.6023, 0.7928], ["O", 0.7291, 0.9923, 0.7986], ["O", 0.1951, 0.2094, 0.7689], ["O", 0.8308, 0.7803, 0.6523], ["Si", 0.0616, 0.5873, 0.829], ["O", 0.3485, 0.2051, 0.6162], ["O", 0.8939, 0.0675, 0.8747], ["O", 0.1249, 0.9349, 0.6094], ["B", 0.7075, 0.0528, 0.7404], ["B", 0.5159, 0.997, 0.8319], ["B", 0.9036, 0.5597, 0.904], ["O", 0.8049, 0.4373, 0.8942], ["B", 0.1264, 0.066, 0.9418], ["B", 0.6672, 0.2727, 0.6459], ["O", 0.1506, 0.7556, 0.8354]]}, "definitions": "The barrier for holes is the channel's valence edge less the insulator's, and that for electrons is the insulator's conduction edge less the channel's. By our own rule, the glass's valence edge passes over one filled level for every 20 anions, which in oxides usually puts it 0.2 to 0.7 eV under the highest, and with nitrogen can put it further. Its conduction edge passes over up to as many empty levels that are spread over fewer than ten atoms.", "run_times": ["r²SCAN and HSE06 on the channel's crystal (4 atoms): 11 s on 16 vCPUs (Intel Xeon).", "melt, quench and vibrations of the glass with PET-MAD, 6 runs (127 atoms): 986 to 2,256 s each on 4 vCPUs (AMD EPYC, Intel Xeon).", "r²SCAN relaxation of the glass in the DFT code, 6 runs (127 atoms): 187 to 671 s each on 16 vCPUs (AMD EPYC).", "levels of the glass in the DFT code, once with HSE06 and twice with dielectric-dependent PBE0, 6 runs (127 atoms): 265 to 367 s each on 16 vCPUs (AMD EPYC, Intel Xeon).", "melt and quench of the insulator on the channel with PET-MAD, 10 runs (312 atoms): 804 to 2,173 s each on 16 vCPUs (AMD EPYC, Intel Xeon).", "r²SCAN relaxation of the stack in the DFT code, 10 runs (402 atoms): 399 to 2,012 s each on 16 vCPUs (AMD EPYC, Intel Xeon)."]}